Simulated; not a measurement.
{"formula": "Zr2SbAs", "space_group": "R3m", "property": "Mössbauer parameters", "of": {"nucleus": "121Sb"}, "method": {"name": "r²SCAN", "program": "dft", "known_error": "In our tests its isomer shifts missed 16 measured ones by 0.5 mm/s on average, and its quadrupole couplings missed 83 measured ones of various elements, three of them Sb's, by 10% in the median."}, "notes": ["The parameters are for atoms at rest. Velocities are for the γ ray of 37.13 keV. The coupling is eQVzz, for the ground level's tabulated quadrupole moment Q of −543 mb (Stone, IAEA, INDC(NDS)-0833, 2021).", "The isomer shift is against InSb, from the density at the nucleus by a straight line that is fitted to the measured shifts of 16 sites. In our tests that line put InSb itself at +0.47 mm/s, and not at zero. How well it ranks similar crystals hasn't been tested.", "Spin–orbit coupling is left out, which can move the gradients at and beside Sb. In our tests it moved some heavy elements' by next to nothing, and Bi's in Bi₂Se₃ by over half."], "caution": "The crystal's structure or ground state is in some doubt; see the notes after the results.", "values": {"sites": {"Sb": {"isomer_shift_mm_per_s": 1.34, "quadrupole_coupling_mm_per_s": 0.75, "Vzz_1e21_V_per_m2": -1.7, "asymmetry": 0, "Vzz_axis": "along c"}}}, "structure": {"cell": {"a": 3.889, "c": 20.525}, "sites": [["Zr", "3a", 0, 0, 0], ["Zr", "3a", 0, 0, 0.189], ["Sb", "3a", 0, 0, 0.4271], ["As", "3a", 0, 0, 0.5958]], "relaxed_in": "r²SCAN", "starting_structure": "a calculated one from the Alexandria database"}, "ground_state": {"method": "r²SCAN", "program": "dft", "energy_above_hull_meV_per_atom": 47, "magnetic_order": "none"}, "notes_on_the_results": {"notes": ["By Löwdin's projections, Sb's valence shell holds 1.55 s and 3.74 p electrons, of which the p orbital along the axis of Vzz holds 1.27 electrons, and the two across it 1.24 each on average. These counts move charge from anions to cations, so they compare only between sites with like neighbours, and to about 0.03 electron. In our tests an imbalance of under 0.2 electron followed the gradient poorly. In a few test crystals an s electron was worth about −19 mm/s of shift, and a p electron +1.", "The remaining notes are on the crystal's structure and ground state.", "The crystal lies 47 meV per atom above another structure of this formula, one built by analogy with a form of Zr₂SbP, in space group P6_3/mmc."]}, "run_times": {"this_property": ["r²SCAN single point with electric field gradients (4 atoms, 13,500 k-points): 43 s on 16 vCPUs (Intel Xeon).", "r²SCAN single point with electric field gradients (4 atoms, 4,624 k-points): 39 s on 4 vCPUs (AMD EPYC).", "r²SCAN single point (4 atoms, 2,916 k-points): 63 s on 4 vCPUs (Intel Xeon).", "Together these used 18 vCPU-minutes."]}}